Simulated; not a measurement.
{"material": "amorphous Hf₀.₉Al₀.₁O₁.₁₉N₀.₅₁ on Ga₂AsP", "family": "amorphous insulators on silicon, germanium and other cubic channels", "design": {"channel": "Ga2AsP", "host": "Hf", "guest": "Al", "share": 0.1, "nitrogen": 0.3}, "what": "one cell of amorphous Hf₀.₉Al₀.₁O₁.₁₉N₀.₅₁", "formula": "Al4Hf35N20O46", "method": "Quenched from the melt with the learned potential PET-MAD, which also gave the vibrations, and relaxed with its cell in r²SCAN (our DFT code). The gap with vibrations is from one snapshot, so its difference from the gap at rest is noisy. A gap is at Γ. It passes over one filled level for every 20 anions, and up to as many empty ones that are spread over fewer than ten atoms. The optical permittivity is from r²SCAN in VASP.", "check_against_measurements": {"summary": "This method failed its check, against internal photoemission from one group on 12 channels and photoemission from seven groups on silicon. Between channels, a change in the insulator's conduction edge over the channel's valence edge was 0.68 eV off (root mean square), where 0.5 was allowed and predicting no change gives 0.70. A change of insulator was 0.69 eV off for electrons, against 0.64, and 0.87 for holes, against 0.92. Without silica, both were about twice as far off as predicting no change. Against internal photoemission, the conduction edges of insulators other than silica lay 0.5 eV too low on silicon, on average, and 0.5 eV too high on germanium. Barriers for holes were 0.7 eV too high on average, and Al₂O₃'s and HfO₂'s on silicon 0.9 to 2.3 eV too high. Nine of the alloy channels weren't compared, SiGe among them. The channel's gap, which the barrier for electrons subtracts, is unchecked, as are the density, the permittivity and the bonds.", "properties": {}}, "caveats": ["By our own rule, a cell is partly crystallised if its cations' strongest Bragg peak is over half a perfect crystal's. Glassy ones have 0.15 to 0.4 of it, and some lie between.", "The hybrid's gaps of these glasses can miss those of real films by about 2 eV either way. Silica's is 9.9 eV against a measured 8.9 (Afanas'ev and Stesmans, 2000)."], "quench_ps": 13.8, "partly_crystallised": false, "density_g_cm3": 8.761, "optical_permittivity_zz": 4.763, "gap_ev": {"r2scan": 3.193, "hse06": 4.016, "dielectric_dependent_pbe0": 4.444, "dielectric_dependent_pbe0_with_vibrations": 4.41}, "cations": {"Al": {"anions_around": 4.0, "median_bond_angstrom": 1.795}, "Hf": {"anions_around": 5.914, "median_bond_angstrom": 2.129}}, "largest_force_left_ev_angstrom": 0.049, "structure_from_learned_potential": {"lattice_angstrom": [[11.178, 0.0, 0.0], [0.0, 11.178, 0.0], [0.0, 0.0, 11.178]], "sites_fractional": [["O", 0.417, 0.1212, 0.5463], ["Hf", 0.691, 0.3092, 0.5453], ["Hf", 0.2591, 0.296, 0.2452], ["Hf", 0.8882, 0.336, 0.9961], ["Hf", 0.2563, 0.1019, 0.6226], ["N", 0.8714, 0.3813, 0.5483], ["N", 0.6931, 0.5635, 0.0531], ["Hf", 0.8568, 0.4468, 0.7276], ["O", 0.122, 0.9369, 0.9478], ["O", 0.8549, 0.8537, 0.5202], ["Hf", 0.8015, 0.1112, 0.3122], ["N", 0.1024, 0.3305, 0.3472], ["O", 0.224, 0.4971, 0.2354], ["Hf", 0.1218, 0.777, 0.0571], ["O", 0.1441, 0.998, 0.5115], ["O", 0.7588, 0.1202, 0.1329], ["O", 0.6044, 0.3153, 0.1573], ["O", 0.4842, 0.2673, 0.9419], ["O", 0.6886, 0.6915, 0.557], ["Hf", 0.3408, 0.5578, 0.1117], ["N", 0.67, 0.4746, 0.4347], ["O", 0.2425, 0.9572, 0.7206], ["Hf", 0.5663, 0.3882, 0.3121], ["O", 0.9704, 0.8426, 0.7152], ["O", 0.5738, 0.7406, 0.3296], ["N", 0.1146, 0.2233, 0.5819], ["O", 0.0021, 0.5458, 0.4182], ["Hf", 0.065, 0.3939, 0.528], ["O", 0.4444, 0.5403, 0.9494], ["N", 0.684, 0.177, 0.6698], ["O", 0.4209, 0.7258, 0.136], ["Hf", 0.5774, 0.0399, 0.6241], ["Hf", 0.3068, 0.242, 0.9588], ["Hf", 0.5652, 0.551, 0.5898], ["N", 0.4426, 0.6526, 0.6839], ["O", 0.7137, 0.3104, 0.9675], ["O", 0.7984, 0.7619, 0.113], ["O", 0.9962, 0.7365, 0.9264], ["Hf", 0.2244, 0.9146, 0.3523], ["O", 0.6671, 0.0502, 0.926], ["Hf", 0.046, 0.4944, 0.2543], ["O", 0.0543, 0.8618, 0.3631], ["O", 0.2076, 0.6322, 0.7408], ["N", 0.3116, 0.7889, 0.4574], ["N", 0.5979, 0.8748, 0.0644], ["O", 0.877, 0.2781, 0.7956], ["Hf", 0.7759, 0.9441, 0.0775], ["Al", 0.4585, 0.8291, 0.3987], ["O", 0.2103, 0.1826, 0.1051], ["Hf", 0.4598, 0.109, 0.3602], ["Hf", 0.3022, 0.6432, 0.5706], ["Hf", 0.0647, 0.2445, 0.7812], ["N", 0.4048, 0.3094, 0.3563], ["O", 0.504, 0.3704, 0.5812], ["Hf", 0.794, 0.0982, 0.7911], ["Hf", 0.8257, 0.5622, 0.4781], ["O", 0.8696, 0.9608, 0.9194], ["Hf", 0.5968, 0.169, 0.0462], ["O", 0.3552, 0.0518, 0.9732], ["O", 0.4878, 0.0974, 0.1703], ["Hf", 0.9795, 0.9676, 0.5785], ["Hf", 0.9258, 0.8009, 0.2633], ["O", 0.3424, 0.3699, 0.0927], ["N", 0.2543, 0.1121, 0.341], ["N", 0.0017, 0.1919, 0.9631], ["Hf", 0.0658, 0.0751, 0.0789], ["Hf", 0.1049, 0.5363, 0.8632], ["O", 0.0529, 0.4235, 0.7145], ["N", 0.7828, 0.9335, 0.2836], ["Al", 0.3402, 0.9623, 0.8406], ["O", 0.8865, 0.6108, 0.6473], ["O", 0.0346, 0.6713, 0.1812], ["Hf", 0.7984, 0.7736, 0.6895], ["Hf", 0.4139, 0.918, 0.0982], ["Hf", 0.6047, 0.6978, 0.1539], ["Al", 0.9974, 0.8879, 0.8625], ["Hf", 0.3617, 0.6649, 0.8484], ["Hf", 0.5789, 0.4346, 0.0203], ["N", 0.5647, 0.9464, 0.461], ["N", 0.217, 0.6311, 0.9894], ["N", 0.7099, 0.938, 0.7116], ["O", 0.8123, 0.6859, 0.3438], ["Hf", 0.0819, 0.1548, 0.3976], ["O", 0.9693, 0.076, 0.7248], ["N", 0.7149, 0.7325, 0.8474], ["Hf", 0.5954, 0.8802, 0.8667], ["N", 0.408, 0.8281, 0.9096], ["N", 0.6479, 0.2084, 0.3868], ["O", 0.2443, 0.1849, 0.7905], ["O", 0.975, 0.9098, 0.1225], ["Al", 0.3761, 0.3997, 0.493], ["O", 0.9351, 0.4065, 0.1525], ["O", 0.1728, 0.374, 0.9025], ["O", 0.4784, 0.9961, 0.7643], ["O", 0.2382, 0.4642, 0.5434], ["Hf", 0.7053, 0.8343, 0.4206], ["O", 0.9822, 0.126, 0.2399], ["O", 0.4084, 0.9321, 0.2885], ["Hf", 0.8229, 0.6518, 0.9666], ["O", 0.4265, 0.5513, 0.4632], ["O", 0.2256, 0.885, 0.1623], ["O", 0.5106, 0.5221, 0.1898], ["O", 0.9123, 0.0918, 0.4611], ["O", 0.6828, 0.4599, 0.6957], ["N", 0.9221, 0.4991, 0.905]]}, "structure_after_r2scan": {"lattice_angstrom": [[11.189, 0.049, 0.034], [0.049, 11.024, -0.063], [0.034, -0.063, 11.328]], "sites_fractional": [["O", 0.4119, 0.1193, 0.5468], ["Hf", 0.6936, 0.3085, 0.5453], ["Hf", 0.2624, 0.2949, 0.2458], ["Hf", 0.8846, 0.3379, 0.9968], ["Hf", 0.2542, 0.0954, 0.6253], ["N", 0.8727, 0.3811, 0.5503], ["N", 0.6907, 0.5629, 0.0463], ["Hf", 0.8557, 0.4494, 0.7276], ["O", 0.1205, 0.9386, 0.9471], ["O", 0.8529, 0.8605, 0.5227], ["Hf", 0.8045, 0.112, 0.3102], ["N", 0.106, 0.3312, 0.3502], ["O", 0.2217, 0.4948, 0.2291], ["Hf", 0.1208, 0.7783, 0.0553], ["O", 0.1431, 0.9947, 0.5111], ["O", 0.7597, 0.1189, 0.1331], ["O", 0.6089, 0.3134, 0.1579], ["O", 0.4849, 0.2636, 0.9434], ["O", 0.6903, 0.6937, 0.5564], ["Hf", 0.3413, 0.5581, 0.1109], ["N", 0.6724, 0.475, 0.4335], ["O", 0.2416, 0.9493, 0.7226], ["Hf", 0.5687, 0.3861, 0.3132], ["O", 0.9706, 0.8436, 0.7131], ["O", 0.577, 0.7406, 0.3289], ["N", 0.1142, 0.222, 0.5848], ["O", 0.0018, 0.5444, 0.4181], ["Hf", 0.0669, 0.3958, 0.5314], ["O", 0.4442, 0.5393, 0.9495], ["N", 0.6844, 0.1768, 0.6688], ["O", 0.4217, 0.7263, 0.1383], ["Hf", 0.5738, 0.0398, 0.6276], ["Hf", 0.3062, 0.243, 0.9589], ["Hf", 0.565, 0.5542, 0.5891], ["N", 0.4426, 0.6576, 0.6845], ["O", 0.7118, 0.3037, 0.9652], ["O", 0.7982, 0.7589, 0.1147], ["O", 0.0011, 0.7336, 0.9214], ["Hf", 0.2247, 0.9124, 0.3503], ["O", 0.667, 0.0483, 0.9278], ["Hf", 0.0455, 0.4918, 0.256], ["O", 0.0571, 0.8568, 0.3567], ["O", 0.2087, 0.6326, 0.7421], ["N", 0.3132, 0.7918, 0.4584], ["N", 0.5983, 0.8743, 0.0627], ["O", 0.8767, 0.2803, 0.7961], ["Hf", 0.777, 0.9432, 0.0746], ["Al", 0.46, 0.8277, 0.3983], ["O", 0.2068, 0.1878, 0.1028], ["Hf", 0.4631, 0.106, 0.3628], ["Hf", 0.3021, 0.6487, 0.5739], ["Hf", 0.0645, 0.2458, 0.7816], ["N", 0.4061, 0.3097, 0.3568], ["O", 0.5053, 0.3714, 0.5786], ["Hf", 0.7904, 0.1031, 0.7956], ["Hf", 0.8266, 0.5628, 0.4786], ["O", 0.8678, 0.9551, 0.9168], ["Hf", 0.5942, 0.1653, 0.0498], ["O", 0.3548, 0.0527, 0.975], ["O", 0.4837, 0.098, 0.173], ["Hf", 0.9781, 0.9734, 0.5799], ["Hf", 0.9265, 0.7989, 0.2601], ["O", 0.3499, 0.3682, 0.0938], ["N", 0.2524, 0.1114, 0.3375], ["N", 0.9987, 0.1924, 0.9631], ["Hf", 0.0646, 0.0777, 0.0788], ["Hf", 0.104, 0.5413, 0.8629], ["O", 0.0521, 0.4254, 0.7155], ["N", 0.7838, 0.9338, 0.2837], ["Al", 0.3382, 0.9622, 0.8423], ["O", 0.8881, 0.6117, 0.6461], ["O", 0.0346, 0.6682, 0.1764], ["Hf", 0.7991, 0.7763, 0.6888], ["Hf", 0.4122, 0.9186, 0.0997], ["Hf", 0.6055, 0.6969, 0.1538], ["Al", 0.9992, 0.8881, 0.859], ["Hf", 0.3616, 0.6636, 0.8492], ["Hf", 0.576, 0.4304, 0.0217], ["N", 0.564, 0.949, 0.4614], ["N", 0.2192, 0.6313, 0.9883], ["N", 0.7051, 0.9393, 0.7148], ["O", 0.8154, 0.6871, 0.3453], ["Hf", 0.0826, 0.1555, 0.3968], ["O", 0.9666, 0.0773, 0.7282], ["N", 0.7174, 0.7315, 0.8452], ["Hf", 0.5939, 0.8785, 0.8671], ["N", 0.4073, 0.8275, 0.9125], ["N", 0.647, 0.209, 0.3848], ["O", 0.2421, 0.1791, 0.7926], ["O", 0.973, 0.9097, 0.1202], ["Al", 0.377, 0.4015, 0.4928], ["O", 0.9345, 0.4046, 0.1537], ["O", 0.1735, 0.3753, 0.901], ["O", 0.4754, 0.9978, 0.7672], ["O", 0.2394, 0.466, 0.546], ["Hf", 0.7067, 0.8368, 0.4204], ["O", 0.9829, 0.1273, 0.2403], ["O", 0.4095, 0.9295, 0.2894], ["Hf", 0.8218, 0.6522, 0.9657], ["O", 0.4264, 0.5555, 0.4666], ["O", 0.2262, 0.8861, 0.159], ["O", 0.5129, 0.5216, 0.1882], ["O", 0.9113, 0.0954, 0.4604], ["O", 0.683, 0.4605, 0.6911], ["N", 0.9212, 0.4988, 0.9047]]}, "run_times": ["r²SCAN and HSE06 on the channel's crystal in our DFT code (8 atoms): 49 s on 16 vCPUs (AMD EPYC).", "melt, quench and vibrations of the glass with PET-MAD, 6 runs (105 atoms): 884 to 3,028 s each on 4 vCPUs (AMD EPYC, Intel Xeon).", "r²SCAN relaxation of the glass in our DFT code, 6 runs (105 atoms): 165 to 512 s each on 16 vCPUs (AMD EPYC, Intel Xeon).", "levels of the glass in our DFT code, once with HSE06 and twice with dielectric-dependent PBE0, 6 runs (105 atoms): 536 to 952 s each on 16 vCPUs (AMD EPYC, Intel Xeon).", "melt and quench of the insulator on the channel with PET-MAD, 10 runs (225 atoms): 1,006 to 1,425 s each on 16 vCPUs (AMD EPYC, Intel Xeon).", "r²SCAN relaxation of the stack in our DFT code, 10 runs (225 atoms): 273 to 801 s each on 16 vCPUs (AMD EPYC, Intel Xeon)."]}